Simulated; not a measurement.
{"series": "Capture at the (-2/-3) level of B_C in 4H-SiC, alone and with a neighbouring defect", "what_changes": "the neighbour", "about": "These values are gathered from the members' own records, and the series may have further members that aren't given here. A pair of members is compared in the methods that have both. The methods disagree on it if two put it in opposite orders, each by more than any stated margin, and it's otherwise too close to tell if one is within that margin. Signs are counted likewise. A percentage is null where the mean size is within the margin. Agreement between methods doesn't show that they're right.", "quantities": [{"quantity": "the level above the valence band, in eV", "methods_and_checks": ["DFT, in supercells of 120 to 224 sites, with the screened hybrid HSE06, r²SCAN with 1/ε∞ of exact exchange (DD-r²SCAN), the middle-range hybrid HISS and plain r²SCAN. Each has its own band edges and its own curves, along the line between the two charges' minima. A small v is a vacancy. HSE06's levels passed their lab check, missing 55 measured ones, mostly in Si, Ge and GaN, by 0.13 eV on average (10% of the gap), while HISS's and r²SCAN's failed it. HSE06's differences within a host missed by 0.14 eV, nearly their own mean size, its only three in oxides were about 0.4 eV too shallow, and no gate oxide or silicon nitride was checked."], "members": [{"member": "B_C–v_Si", "note": "It lies on the hexagonal site of C and the quasi-cubic site of Si. Its own record has further notes. The search for starts, in HSE06 or r²SCAN, met a state well under its own lowest B_C–v_Si(-2), at this charge or another, in which the host had rearranged further or another defect had formed. That state wasn't taken as a start.", "HSE06": 2.64, "DD-r²SCAN": 2.82, "HISS": 3.0, "r²SCAN": 2.3}, {"member": "B_C–Be_Si", "note": "It lies on the hexagonal site of Si and the quasi-cubic site of C. Its own record has further notes. It's outside the gap in r²SCAN.", "HSE06": 3.0, "DD-r²SCAN": 3.21, "HISS": 3.44, "r²SCAN": 2.64}, {"member": "B_C–Mg_Si", "note": "It lies on the quasi-cubic site of C and the quasi-cubic site of Si. Its own record has further notes. It's outside the gap in r²SCAN.", "HSE06": 3.05, "DD-r²SCAN": 3.26, "HISS": 3.49, "r²SCAN": 2.68}], "agreement": {"margin": 0.03, "all methods": {"on_each_member's_sign": {"agree": 3, "disagree": 0}, "on_each_pair's_order": {"agree": 3, "disagree": 0}}, "DD-r²SCAN against HSE06": {"on_each_member's_sign": {"agree": 3, "disagree": 0}, "on_each_pair's_order": {"agree": 3, "disagree": 0}, "mean_difference": 0.2, "mean_absolute_difference_as_percent_of_the_mean_size": 6.9, "mean_absolute_difference_in_changes_between_members_as_percent_of_their_mean_size": 7.3}, "HISS against HSE06": {"on_each_member's_sign": {"agree": 3, "disagree": 0}, "on_each_pair's_order": {"agree": 3, "disagree": 0}, "mean_difference": 0.413, "mean_absolute_difference_as_percent_of_the_mean_size": 14.3, "mean_absolute_difference_in_changes_between_members_as_percent_of_their_mean_size": 19.5}, "r²SCAN against HSE06": {"on_each_member's_sign": {"agree": 3, "disagree": 0}, "on_each_pair's_order": {"agree": 3, "disagree": 0}, "mean_difference": -0.357, "mean_absolute_difference_as_percent_of_the_mean_size": 12.3, "mean_absolute_difference_in_changes_between_members_as_percent_of_their_mean_size": 7.3}}}, {"quantity": "the mean of the two charges' relaxation energies, in eV", "methods_and_checks": ["DFT, in supercells of 120 to 224 sites, with the screened hybrid HSE06, r²SCAN with 1/ε∞ of exact exchange (DD-r²SCAN), the middle-range hybrid HISS and plain r²SCAN. Each has its own band edges and its own curves, along the line between the two charges' minima. A small v is a vacancy. These missed their lab check: 20 in HSE06, mostly in GaN, were too large by 0.17 eV on average (53% of their mean), as an offset and not a factor, though changes within a host were good to 28%."], "members": [{"member": "B_C–v_Si", "note": "It lies on the hexagonal site of C and the quasi-cubic site of Si. Its own record has further notes.", "HSE06": 0.32, "DD-r²SCAN": 0.35, "HISS": 0.42, "r²SCAN": 0.28}, {"member": "B_C–Be_Si", "note": "It lies on the hexagonal site of Si and the quasi-cubic site of C. Its own record has further notes.", "HSE06": 0.5, "DD-r²SCAN": 0.52, "HISS": 0.56, "r²SCAN": 0.48}, {"member": "B_C–Mg_Si", "note": "It lies on the quasi-cubic site of C and the quasi-cubic site of Si. Its own record has further notes.", "HSE06": 0.36, "DD-r²SCAN": 0.37, "HISS": 0.4, "r²SCAN": 0.34}], "agreement": {"margin": 0.03, "all methods": {"on_each_member's_sign": {"agree": 3, "disagree": 0}, "on_each_pair's_order": {"agree": 2, "disagree": 0, "too_close_to_tell": 1}}, "DD-r²SCAN against HSE06": {"on_each_member's_sign": {"agree": 3, "disagree": 0}, "on_each_pair's_order": {"agree": 2, "disagree": 0, "too_close_to_tell": 1}, "mean_difference": 0.02, "mean_absolute_difference_as_percent_of_the_mean_size": 5.1, "mean_absolute_difference_in_changes_between_members_as_percent_of_their_mean_size": 11.1}, "HISS against HSE06": {"on_each_member's_sign": {"agree": 3, "disagree": 0}, "on_each_pair's_order": {"agree": 2, "disagree": 0, "too_close_to_tell": 1}, "mean_difference": 0.0667, "mean_absolute_difference_as_percent_of_the_mean_size": 16.9, "mean_absolute_difference_in_changes_between_members_as_percent_of_their_mean_size": 33.3}, "r²SCAN against HSE06": {"on_each_member's_sign": {"agree": 3, "disagree": 0}, "on_each_pair's_order": {"agree": 3, "disagree": 0}, "mean_difference": -0.0267, "mean_absolute_difference_as_percent_of_the_mean_size": 6.8, "mean_absolute_difference_in_changes_between_members_as_percent_of_their_mean_size": 11.1}}}, {"quantity": "the classical barrier to capturing an electron, in eV, where the level is in the gap and the curves give one under 2.5", "methods_and_checks": ["DFT, in supercells of 120 to 224 sites, with the screened hybrid HSE06, r²SCAN with 1/ε∞ of exact exchange (DD-r²SCAN), the middle-range hybrid HISS and plain r²SCAN. Each has its own band edges and its own curves, along the line between the two charges' minima. A small v is a vacancy. These missed their lab check: half of 16 in HSE06 were 0.12 to 2.3 eV where the measured activation energy is under 0.09, so a high one doesn't show that the real capture is slow."], "members": [{"member": "B_C–v_Si", "note": "It lies on the hexagonal site of C and the quasi-cubic site of Si. Its own record has further notes.", "HSE06": 0.02, "DD-r²SCAN": 0.07, "HISS": 0.04, "r²SCAN": 0.0}, {"member": "B_C–Be_Si", "note": "It lies on the hexagonal site of Si and the quasi-cubic site of C. Its own record has further notes.", "HSE06": 0.07, "DD-r²SCAN": 0.03, "HISS": 0.05}, {"member": "B_C–Mg_Si", "note": "It lies on the quasi-cubic site of C and the quasi-cubic site of Si. Its own record has further notes.", "HSE06": 0.05, "DD-r²SCAN": 0.01, "HISS": 0.03}], "agreement": {"margin": 0.03, "all methods": {"on_each_member's_sign": {"agree": 0, "disagree": 0, "too_close_to_tell": 3}, "on_each_pair's_order": {"agree": 0, "disagree": 1, "too_close_to_tell": 2}}, "DD-r²SCAN against HSE06": {"on_each_member's_sign": {"agree": 0, "disagree": 0, "too_close_to_tell": 3}, "on_each_pair's_order": {"agree": 0, "disagree": 1, "too_close_to_tell": 2}, "mean_difference": -0.01, "mean_absolute_difference_as_percent_of_the_mean_size": 92.9, "mean_absolute_difference_in_changes_between_members_as_percent_of_their_mean_size": 180.0}, "HISS against HSE06": {"on_each_member's_sign": {"agree": 1, "disagree": 0, "too_close_to_tell": 2}, "on_each_pair's_order": {"agree": 0, "disagree": 0, "too_close_to_tell": 3}, "mean_difference": -0.00667, "mean_absolute_difference_as_percent_of_the_mean_size": 42.9, "mean_absolute_difference_in_changes_between_members_as_percent_of_their_mean_size": 80.0}}}]}